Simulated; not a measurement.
{"formula": "Cs2PtH4", "space_group": "P4_2/mnm", "property": "Seebeck coefficient against doping and temperature", "of": {"carriers": "electrons"}, "method": {"name": "Boltzmann equation at a constant relaxation time, on HSE06's bands with spin–orbit coupling, as our own script fitted them to its levels and r²SCAN's", "program": "The DFT code and BoltzTraP2 26.3.1", "known_error": "In our only tests with gaps over 1 eV in r²SCAN, on three oxides and TiCoSb, whose gaps reach 2.2 eV, it fell short of all 14 measured coefficients, typically by a third. Our checks add no k-points between the lines that a note describes, so a value can occasionally be off by several times what they show, above all where many bands cross near an edge, as in a supercell."}, "notes": ["Each mass is that of one parabolic band with as many electrons and the same conductivity or Seebeck coefficient.", "The values without an axis are for grains of all orientations side by side.", "While one sign of carrier conducts, the coefficient depends on how the relaxation time changes with energy, and not on its length. The second set of values has scattering in proportion to the density of states, which in doped crystals missed measurements by more, nearly always falling short, and sometimes had the wrong sign.", "Doping only moves the Fermi level in the static crystal's bands, which is crude at 10²¹ per cm³. Phonon drag and polarons are left out, and whether the crystal can be so doped or so heated isn't calculated.", "The remaining notes are on the crystal's structure and ground state.", "The gap in r²SCAN is typically 20 to 30% too narrow, by our tests.", "With spin–orbit coupling a gap in r²SCAN is usually too narrow, so it needn't be nearer the real one than the gap without."], "caution": "Some of these results are doubtful; see the notes after them.", "structure": {"cell": {"a": 6.195, "c": 8.779}, "sites": [["Cs", "4d", 0, 0.5, 0.25], ["Pt", "2a", 0, 0, 0], ["H", "4e", 0, 0, 0.1878], ["H", "4f", 0.1883, 0.1883, 0]], "relaxed_in": "r²SCAN", "starting_structure": "a calculated one from the Materials Project"}, "values": {"net_doping_per_cm3": [1e+18, 1e+19, 1e+20, 1e+21], "seebeck_coefficient_microvolt_per_K": {"300 K": [-710, -511, -314, -122], "600 K": [-774, -575, -377, -182], "900 K": [-806, -608, -410, -212]}, "seebeck_coefficient_with_scattering_by_density_of_states_microvolt_per_K": {"300 K": [-687, -489, -293, -115], "600 K": [-767, -569, -371, -180], "900 K": [-810, -612, -414, -219]}, "seebeck_coefficient_by_axis_microvolt_per_K": {"a": {"300 K": [-706, -508, -309, -114], "600 K": [-763, -564, -366, -169], "900 K": [-794, -596, -397, -199]}, "c": {"300 K": [-748, -550, -355, -183], "600 K": [-838, -639, -441, -242], "900 K": [-858, -660, -461, -258]}}, "conductivity_over_relaxation_time_1e18_per_ohm_m_s": {"300 K": [0.013, 0.13, 1.3, 12], "600 K": [0.011, 0.11, 1.1, 10], "900 K": [0.0099, 0.099, 0.98, 9.4]}, "conductivity_over_relaxation_time_by_axis_1e18_per_ohm_m_s": {"a": {"300 K": [0.018, 0.18, 1.8, 15], "600 K": [0.014, 0.14, 1.4, 13], "900 K": [0.012, 0.12, 1.2, 11]}, "c": {"300 K": [0.0036, 0.036, 0.36, 3.8], "600 K": [0.0047, 0.048, 0.48, 5.3], "900 K": [0.0056, 0.056, 0.57, 6.0]}}, "fermi_level_above_the_conduction_band_bottom_eV": {"300 K": [-0.15, -0.09, -0.03, 0.04], "600 K": [-0.36, -0.24, -0.12, 0.02], "900 K": [-0.58, -0.4, -0.22, -0.02]}, "conductivity_mass_in_electron_masses": {"300 K": [2.1, 2.1, 2.2, 2.4], "600 K": [2.6, 2.6, 2.6, 2.7], "900 K": [2.9, 2.9, 2.9, 3.0]}, "seebeck_mass_in_electron_masses": {"300 K": [5.3, 5.3, 5.3, 4.6], "600 K": [4.4, 4.4, 4.3, 4.1], "900 K": [3.8, 3.8, 3.7, 3.5]}, "highest_power_factor_over_relaxation_time_1e10_W_per_m_K2_s": {"300 K": 19, "600 K": 34, "900 K": 42}, "doping_at_that_power_factor_per_cm3": {"300 K": 5e+20, "600 K": 1e+21, "900 K": 1e+21}, "seebeck_coefficient_at_that_power_factor_microvolt_per_K": {"300 K": -177, "600 K": -182, "900 K": -212}, "gap_of_these_bands_eV": 4.08}, "ground_state": {"method": "r²SCAN", "program": "dft", "energy_above_hull_meV_per_atom": 0, "magnetic_order": "none"}, "notes_on_the_results": {"notes": ["The bands are r²SCAN's, corrected by a fit to HSE06's own levels at 40 k-points. Near the edges the fit misses a point that is left out of it by about 4 meV, on average.", "The bands have a gap of 4.08 eV, against a gap of 3.29 eV in r²SCAN with spin–orbit coupling.", "Within 0.3 eV of their bottom, the conduction bands have minima at a point near k = (0.32, 0.32, 0) (4 valleys). Here k is in the reciprocal axes of the conventional cell. Valleys with a barrier of under 15 meV between them count as one. Where two bands cross, the interpolation can make the crossing look like a valley.", "The sums count the calculated bands' states within 1.2 eV of the band edges, with BoltzTraP2's limit on the Fermi function's argument (fd._FD_XMAX) set to 60. For the second set, our script finds the mean squared velocity at each energy in bins of 0.005 meV, on up to eight randomly shifted k-meshes.", "BoltzTraP2 interpolated the bands from 298 k-points that symmetry leaves distinct, and misses further points near the edges by about 1 meV. The crystal's lattice planes lie up to 8.8 Å apart, so each k-point near a band edge was put on a line of 12 across the zone, at right angles to those planes. As a check, the sums were repeated with lines of half as many, and with a Fourier series that is smoother from one line to the next, each time with other random shifts. That changes the given tables of Seebeck coefficients and conductivities by 2% or less, with a coefficient's size taken as at least 86 μV/K and at most 500.", "The highest power factor is sought among the dopings of 10¹⁷ to 10²¹ per cm³ that give the coefficient the carriers' own sign, and leave the Fermi level within 0.5 eV of the gap. At 600 and 900 K it is still rising at one of those limits."]}, "run_times": {"this_property": ["r²SCAN+SOC single point with band energies, 6 runs (14 atoms, 36 k-points): from 6 s (bands at 6 k-points) to 31 s (bands at 104 k-points) on 16 vCPUs (AMD EPYC), summing to 83 s.", "Gaussian-process model of a hybrid's correction to the bands, 3 runs: 1 to 2 s each on 4 vCPUs (AMD EPYC), summing to 4 s.", "HSE06+SOC single point with band energies, 2 runs (14 atoms, 18 k-points, light settings): 56 s (bands at 15 k-points) and 84 s (bands at 19 k-points) on 16 vCPUs (AMD EPYC).", "r²SCAN+SOC single point with band energies (14 atoms, 36 k-points, bands at 165 k-points): 84 s on 16 vCPUs (Intel Xeon).", "BoltzTraP2, band interpolation and Boltzmann transport, 3 runs (14 atoms, 11 bands): from 10 s (206 irreducible k-points) to 12 s (298 irreducible k-points) on 4 vCPUs (AMD EPYC), summing to 32 s.", "BoltzTraP2, band interpolation and search for valleys (14 atoms, 11 bands, 139 irreducible k-points): 2 s on 4 vCPUs (AMD EPYC).", "Together these used 84 vCPU-minutes."]}}